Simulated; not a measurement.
{"formula": "Cs2I4O11", "space_group": "P2_1/c", "property": "point defect", "of": {"defect": "interstitial Cs"}, "method": {"name": "r²SCAN supercell at one k-point, searched from several starting structures in PBEsol, relaxed in VASP, given its energies by single points in our DFT code, corrected for its size, and set against HSE06's band edges", "program": "VASP 6.6.1 for the supercells' structures, with our DFT code for their energies, our DFT code for the band edges and the permittivity, and pydefect 0.10.1 for the correction", "known_error": "This sort of defect wasn't checked systematically, but donors' levels deeper than 0.1 eV were 0.4 eV from measured ones on average, and anion vacancies' 0.6 eV; formation energies were 0.5 eV off for Schottky and Frenkel pairs, nearly all in halides, and a like calculation of neutral oxygen vacancies was 0.8 eV off. All those tests but the oxygen vacancies' had VASP's energies for the supercells, and not our DFT code's. The cells weren't relaxed again in our DFT code, which would usually change the energies only slightly."}, "notes": ["Charges from +1 to −1 were calculated, in a supercell of 136 atoms whose images lie 14.8 Å apart. There, at one mean-value k-point, away from Γ, VASP relaxed seven defect structures with PBEsol, and then, with r²SCAN, the best at each charge that the defect held. A relaxation stops, often at its first step in the second functional, once it is predicted to gain under 4 meV more in the first or 8 meV in the second, and that gain is counted. One that runs out of steps may have up to 50 meV left. The size correction (after Kumagai and Oba) uses a static permittivity of 9 to 34 by axis.", "Only its likeliest places were calculated, so a lower one may have been missed. Only the nearest neighbours are listed, so longer bonds may be left out. HSE06 often makes so wide a gap too narrow, by a few tenths of an eV or, in the widest, by over 2 eV, so levels may lie further from one edge or both than is given, and one just inside the true gap may be missed. The edges' error also passes into the formation energies of charged states, and of those with a shallow or localised carrier.", "The remaining notes are on the crystal's structure and ground state.", "The gap in r²SCAN is typically 20 to 30% too narrow, by our tests."], "caution": "Some of these results are doubtful; see the notes after them.", "values": {"host_band_gap_eV": 4.33, "stable_charges": [1], "further_charges_may_be_stable": true, "transition_levels": [], "formation_energy_with_fermi_level_at_valence_band_top_eV": {"+1": 0.6}, "formation_energy_with_fermi_level_in_mid_gap_eV": 2.77, "growth_for_these_energies": {"chemical_potentials_from_elements_at_0_K_eV": {"Cs": -4.14}, "in_equilibrium_with": ["solid CsIO₃ from the Materials Project"]}}, "structure": {"cell": {"a": 12.818, "b": 7.474, "c": 16.241, "beta": 121.85}, "sites": [["Cs", "4e", 0.1247, 0.2459, 0.0606], ["Cs", "4e", 0.37, 0.2474, 0.4288], ["I", "4e", 0.009, 0.5166, 0.2343], ["I", "4e", 0.2324, 0.7207, 0.731], ["I", "4e", 0.27, 0.7232, 0.4953], ["I", "4e", 0.4929, 0.037, 0.738], ["O", "4e", 0.0613, 0.7455, 0.7202], ["O", "4e", 0.0776, 0.5317, 0.8936], ["O", "4e", 0.1074, 0.1147, 0.2501], ["O", "4e", 0.1583, 0.6781, 0.6033], ["O", "4e", 0.1635, 0.548, 0.4208], ["O", "4e", 0.2371, 0.5387, 0.2347], ["O", "4e", 0.3286, 0.7066, 0.9201], ["O", "4e", 0.3867, 0.1142, 0.2433], ["O", "4e", 0.3975, 0.0349, 0.6078], ["O", "4e", 0.3979, 0.5791, 0.5774], ["O", "4e", 0.4109, 0.7452, 0.7521]], "relaxed_in": "r²SCAN", "starting_structure": "a measured one from the Crystallography Open Database"}, "ground_state": {"method": "r²SCAN", "program": "our DFT code", "energy_above_hull_meV_per_atom": 0, "magnetic_order": "none"}, "notes_on_the_results": {"notes": ["Aligned by the mean electrostatic potential, HSE06's valence-band top lies 0.59 eV below r²SCAN's, and its conduction-band bottom 0.26 eV above r²SCAN's, whose gap is 3.48 eV with the supercell's settings. These values leave out spin–orbit coupling, which narrows the ground state's gap by 0.07 eV. Unless it is said below, a deep level stays put while those edges move, so its depth changes by that edge's shift.", "The formation energies and levels are from single points in our DFT code with r²SCAN, at the same k-point, on the structures that VASP relaxed: the perfect cell's and the defect's at charges of +1, 0 and −1. The elements' energies are our DFT code's too, as the chemical potentials are. The structures, the spins, the orbitals that decide which states count and the relaxation that follows a capture are VASP's. So are r²SCAN's own gap and band edges above.", "At a charge of +1, it has 6 O at 2.86 to 3.42 Å and 1 Cs at 3.36 Å, and one Cs atom has moved 1.6 Å away from it. At a charge of −1, it has 7 O at 2.80 to 3.28 Å and 1 Cs at 3.35 Å, and one Cs atom has moved 1.3 Å away from it.", "By these energies the crystal can't form from I₂ and O₂ at 1000 K and 1 bar (−1.06 eV for I and −1.10 eV for O), so the growth that needs the least of those gases is taken, whether or not it is the best. From its element at 0 K, whatever else that would form, it costs 4.14 eV less.", "The following capture's numbers are only for information, and aren't settled, since the energy of one of its two charges isn't. At a charge of −1 the defect can capture a hole from the valence-band top, which frees 2.43 eV. The atoms then rearrange, by 44.5 amu^½ Å in mass-weighted distance, and give 1.22 eV to phonons, so the emission peaks at 1.22 eV. Of that relaxation, 0.27 eV is the correction for the cell's size, mostly for the ions' polarisation beyond it. The motion and its forces are only those within the cell. An atom moves by 1.5 Å or more, so that distance is too long if a like site lies nearer. By the forces that set off that motion, the phonons' mean energy is 36 meV, and so the Huang–Rhys factor is 34. That makes the band 0.49 eV wide at half its height in the cold, and 0.64 eV at 300 K. The two states' parabolas cross 0.30 eV up, which is the classical barrier to capture without light. Any error in HSE06's gap passes into these energies. This capture is at the level (0/−1), 2.43 eV above the valence-band top and 1.90 eV below the conduction-band bottom. That isn't among the levels above, since the state at a charge of 0 misses being stable by 0.31 eV where it comes nearest. In that state, with one unpaired electron and 49% of the atoms' spin on one I, it has 6 O at 2.91 to 3.47 Å, 1 Cs at 3.35 Å and 1 I at 3.50 Å, and one Cs atom has moved 1.9 Å away from it.", "At a charge of −1 the defect has more electrons than its kind usually holds. The extra electrons may be trapped on the host's atoms beside it, and no run shows whether they would be lower if trapped far away.", "A charge more negative than 0 would be unusual for this defect, and isn't counted. Whether a charge more negative than +1 is stable isn't known, since that turns on an energy that this method can't give.", "These numbers aren't settled, and are only for information. With the Fermi level at the valence-band top, the formation energy came out at 3.65 eV at a charge of 0 and 6.08 eV at −1. Counted from the valence-band top, the runs put the level (+1/−1) at 2.74 eV."]}, "run_times": {"this_property": ["Our DFT code, r²SCAN single point (68 atoms, 12 k-points): 31 s on 16 vCPUs (Intel Xeon).", "Our DFT code, HSE06 single point with band energies (68 atoms, 4 k-points, bands at 2 k-points): 6.9 min on 32 vCPUs (Intel Xeon).", "Our DFT code, r²SCAN single point with band energies (68 atoms, 16 k-points, bands at 4 k-points): 35 s on 16 vCPUs (Intel Xeon).", "Our DFT code, r²SCAN DFPT Γ-point phonons, permittivity and Born charges with their ground state (68 atoms, 12 k-points, further k-points of its own for the field's response): 17 min on 16 vCPUs (Intel Xeon).", "pydefect, finite-size charge corrections, 8 runs: 2 to 3 s each on 4 vCPUs, summing to 19 s.", "Our DFT code, r²SCAN single point, 4 runs (1 k-point): from 3.7 min (137 atoms, charged cell) to 4.7 min (137 atoms, spin-polarised) on 4 vCPUs (Intel Xeon), summing to 17 min.", "Its runs, timed or not, include those on the perfect crystal, and any on an element, but not those behind its hull of competing phases."]}}